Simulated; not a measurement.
{"formula": "Th2PtP2", "space_group": "P6_3/mmc", "property": "optical response and colour of a metal", "method": {"name": "r²SCAN", "program": "dft", "known_error": "In our tests on 21 metals, its reflectance near 633 nm missed the measured one by 4 percentage points in the median, but by 19 to 28 in copper, TiN and AuAl₂, and in an earlier test by 38 in VN."}, "notes": ["The spectrum is that of independent particles, without local fields or spin–orbit coupling. The free electrons' damping isn't calculated, but taken as 0.1 eV. The transitions between bands are smeared by 0.1 eV, and their lifetimes, which would smooth peaks and dips, are left out.", "A reflectance is a flat surface's at normal incidence, and the colour is that of its mirror reflection in daylight. They and ε are means over polarisations. The film is free-standing and has that mean ε, and the sunlight is AM1.5G. The sphere is far smaller than the wavelength, and a value for a range is a mean over photon energy. The dip is the lowest clear local minimum from 390 to 750 nm, and its place is only rough.", "The lowest plasmon is taken as the first energy at which ε₁ rises through zero with an ε₂ under 2, or under 5 if that zero is sharp. The strongest peak of energy loss can lie far higher. Over 8 eV ε₁ often grazes zero, so the plasmon can be many eV wide, and another zero could have counted. Its energy hasn't been tested against measurement."], "values": {"unscreened_plasma_energy_of_free_electrons_eV": 2.22, "least_unscreened_plasma_energy_over_polarisations_eV": 1.95, "polarisation_of_plasmon_and_onset": "across c", "lowest_plasmon_eV": 16.25, "interband_onset_eV": null, "reflectance_percent": {"450 nm": 32, "550 nm": 38, "633 nm": 47, "650 nm": 49}, "permittivity_at_633_nm": {"ε1": 1.2, "ε2": 12}, "dip_in_reflectance": {"wavelength_nm": 480, "reflectance_percent": 31}, "interband_ε2": {"0.5 eV": 34, "0.75 eV": 37, "1 eV": 31, "1.25 eV": 30, "1.5 eV": 23, "2 eV": 11, "3 eV": 9.9, "5 eV": 13}, "colour_CIELAB": {"L*": 69, "a*": 7, "b*": 8, "C*": 10}, "sunlight_absorbed_by_an_opaque_piece_percent": 52, "daylight_through_a_10_nm_film_percent": 41, "width_of_hyperbolic_range_eV": 0.0, "absorption_of_a_small_sphere_in_water_um2_per_um3": {"400 to 700 nm": 16, "700 to 1350 nm": 5.4}, "mean_interband_ε2_from_800_to_2500_nm": 32}, "structure": {"cell": {"a": 4.169, "c": 14.766}, "sites": [["Th", "4f", "1/3", "2/3", 0.6115], ["Pt", "2b", 0, 0, 0.25], ["P", "2a", 0, 0, 0], ["P", "2c", "1/3", "2/3", 0.25]], "relaxed_in": "r²SCAN", "starting_structure": "a calculated one from the Alexandria database"}, "ground_state": {"method": "r²SCAN", "program": "dft", "energy_above_hull_meV_per_atom": 0, "magnetic_order": "none"}, "notes_on_the_results": {"notes": ["The free electrons' plasma energy is 2.22 eV (2.3 across c and 2.0 along c). The plasmon is given for light polarised across c, where the crystal conducts best. That polarisation's ε₁ first rises through zero at 0.33 eV, but with an ε₂ of 36 that is too damped to count as a plasmon. The lowest zero that is sharp, or has little loss, is the plasmon at 16.25 eV.", "Up to 8 eV, the mean ε₂ of the transitions between bands has local peaks of 37 at 0.7 eV, 16 at 4.0 eV and 15 at 4.8 eV. For light polarised across c, the ε₂ of the transitions between bands is already over 1 at 0.3 eV, the lowest energy that is looked at, so no onset is given. A clear window, in which it stays under 1 just above the plasmon, is looked for only where the plasmon lies under 5 eV.", "At 633 nm, by axis, ε is 4.2 + 13i across c and −5.0 + 8.4i along c. Depending on the polarisation, it reflects 43% across c and 55% along c, a contrast of 12 points.", "Between 0.5 and 5 eV, a small sphere of it in water absorbs with its most prominent peak at 2.36 eV, where its cross-section for each volume is 19 μm² per μm³ and ε is 1.6 + 6.1i for the polarisation that absorbs most. By 5 eV that cross-section has risen further, to 41. The sphere's plasmon needs ε₁ near −3.5 and a small ε₂.", "From 1.24 eV to 2.23 eV, ε₁ is negative for one polarisation and positive for another, and that is the widest of several such stretches. But to count as hyperbolic it has to be larger in size than ε₂ in both, and no such range is 0.05 eV wide. Within that stretch it comes nearest at 2.08 eV, where ε is 4.6 + 13i across c and −2.7 + 7.1i along c."]}, "run_times": {"this_property": ["r²SCAN single point with independent-particle optics (10 atoms, 363 k-points, 174 bands, k·p interpolation between the k-points): 2.4 min on 4 vCPUs (Intel Xeon)."]}}